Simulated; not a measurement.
{"material": "amorphous SiO₂/largely crystalline HfO₂ with an oxide layer of Rb", "family": "dipole layers between amorphous silica and largely crystalline hafnia", "design": {"dopant": "Rb", "codopant": null, "share": 50}, "added_cations_1e14_per_cm2": {"Rb": 7.26}, "method": "Learned potentials made this structure. NEP89 quenched the two films, and PET-MAD relaxed them, and then, with every mass set to 25 u, melted the middle of the stack at 5000 K, held it at 3200 K for 4.5 ps, cooled it to 1400 K in 9 ps and then to 100 K, and relaxed it. r²SCAN at 500 eV (PAW, Γ point, dipole correction) then relaxed it for up to 12 steps, towards 0.12 eV/Å. Atoms tagged 0 stayed where the potentials put them, and those tagged 2 moved as one body. The undoped stacks' and crystalline oxides' values were calculated beforehand in the DFT code, with the same PAW files. A threshold shift is the vacuum step of a blank, which is the same stack with a layer of HfO₂, less this stack's.", "check_against_measurements": "This method missed its check: for six elements, differences between mean shifts were 0.32 V off, where 0.25 was allowed and predicting no change gives 0.44. That supports a large change's direction, and not its size. The other quantities are unchecked. No measured shift was compared for Rb.", "limits": "There is no silicon channel, gate metal or fixed charge, and the layer was put at the interface by hand. The potentials have no explicit long-range electrostatics. PET-MAD's energies favour large dipoles more than r²SCAN's do, so it probably exaggerates differences between layers. The slab's free faces can set its gap. The melt's height is fixed by an assumed volume for each oxide, which the added thickness mostly repeats.", "note": "This is one small glass. Its step scatters from glass to glass by 0.6 to 1.2 V, depending on the layer, so only the mean of many is a prediction. A state's shares are as the DFT code divides it among the atoms, and another division would give other shares.", "zero_of_the_shifts": "The blank only adds HfO₂ to HfO₂, which should shift nothing, yet its vacuum step lies 0.26 ± 0.05 V from that of the stack with no layer, for an unknown cause. So the zero of these shifts is unsure by about that much, and those from the blank were mostly more negative than the measured ones.", "threshold_shift_of_all_cells_V": {"mean": -2.166, "standard_error": 0.126, "cells": 112, "mean_from_the_stack_with_no_layer": -1.906}, "r2SCAN": {"vacuum_step_hafnia_less_silica_eV": 2.255, "slab_gap_eV": 1.435, "highest_filled_state_shares": {"O": 0.94, "Si": 0.0, "Hf": 0.05, "Rb": 0.01}, "lowest_empty_state_shares": {"O": 0.69, "Si": 0.26, "Hf": 0.0, "Rb": 0.05}, "threshold_shift_V": -4.079, "largest_force_left_eV_per_angstrom": 0.299, "dopants": {"Rb": {"effective_coordination_number": 4.38, "oxygen_bond_angstrom": 2.826, "share_of_its_oxygens_on_Si": 0.44, "share_of_its_oxygens_on_Hf": 0.56}}, "Si_O_Si_bridges": 47, "oxygens_on_one_Si": 2, "O_O_bonds": 0}, "structure_from_the_learned_potentials": {"cell_angstrom": [10.5, 10.5, 30.0], "elements": "O Si O O O O O O Si Si O O O Si O O O Si O O Si O O O Si Si O Si Si Si Si O O O O O O Si Si O Si O Si O O O O O Si Si O O O Si O O O Si O O Si O Si O O Si Si O O O O O Hf O O O Hf O O O O O O O O O Hf O Hf O O O O O O O Hf O O O O O Hf O Hf O O O Hf O Hf Hf Hf O O O Hf O Hf Hf O O O Hf Hf O Hf O Hf O O Hf O O O Hf O Hf Hf Hf O Hf O O Rb Rb Rb Rb O Rb Rb Rb Rb O O O", "tags": "110000110001111101010001101100011000100010010101110001001001010101101000212111222211222212122122111221111212222212121111211221222122111112122111111111111111", "positions_angstrom": [[2.762, 3.217, 11.604], [0.774, 1.125, 9.505], [7.84, 9.416, 5.943], [8.157, 5.403, 7.732], [1.144, 0.239, 6.19], [3.814, 4.537, 5.93], [7.018, 8.865, 10.49], [6.601, 0.948, 10.063], [5.002, 1.686, 6.465], [2.759, 5.348, 6.893], [5.724, 2.92, 5.719], [4.903, 2.366, 13.075], [4.58, 9.725, 10.357], [4.295, 9.156, 11.856], [8.263, 4.402, 12.48], [6.504, 6.9, 12.292], [7.448, 3.324, 9.241], [9.496, 5.0, 11.78], [1.737, 1.59, 8.312], [4.016, 7.513, 11.805], [8.158, 5.497, 6.105], [0.932, 2.723, 5.992], [3.029, 6.828, 6.311], [9.385, 5.004, 10.091], [9.836, 8.219, 12.015], [9.995, 9.21, 8.995], [9.884, 8.478, 10.412], [1.214, 2.831, 11.779], [6.322, 9.556, 6.509], [4.019, 7.942, 6.927], [8.679, 4.283, 8.783], [5.383, 5.819, 10.221], [10.025, 6.61, 12.181], [1.177, 5.092, 6.792], [6.14, 9.698, 8.127], [0.122, 8.522, 5.947], [1.157, 1.402, 12.685], [4.744, 5.787, 8.789], [5.435, 4.437, 6.174], [9.903, 0.354, 9.045], [5.118, 6.26, 11.749], [5.652, 0.36, 5.849], [0.051, 3.935, 6.57], [4.521, 4.932, 12.418], [9.838, 3.474, 7.964], [5.103, 3.087, 10.451], [8.956, 8.503, 7.983], [1.538, 0.06, 10.499], [1.545, 10.4, 12.111], [6.124, 2.382, 9.402], [4.578, 7.365, 8.364], [5.369, 8.294, 6.095], [9.338, 4.465, 5.616], [6.945, 8.444, 12.065], [8.583, 6.984, 5.705], [2.973, 9.179, 6.836], [0.442, 2.409, 10.41], [1.333, 9.26, 6.794], [5.412, 1.902, 8.011], [3.03, 9.885, 12.54], [9.041, 8.372, 6.361], [5.71, 9.34, 12.689], [1.845, 1.586, 6.692], [8.421, 8.71, 12.664], [5.596, 4.886, 7.736], [4.385, 3.295, 11.946], [6.076, 9.944, 9.704], [3.397, 1.702, 6.282], [0.512, 9.212, 12.598], [3.217, 5.222, 8.476], [0.969, 8.95, 8.35], [6.674, 5.241, 5.475], [6.57, 7.757, 24.098], [7.292, 1.175, 19.964], [0.026, 6.019, 24.472], [4.072, 5.972, 20.871], [8.682, 9.887, 17.614], [1.869, 1.668, 20.232], [2.468, 9.515, 24.519], [5.273, 9.506, 24.468], [2.787, 4.259, 22.695], [0.067, 4.27, 22.508], [4.065, 9.548, 20.911], [9.569, 2.608, 20.782], [2.469, 6.009, 24.513], [8.043, 0.76, 22.708], [6.569, 0.758, 24.095], [7.715, 9.511, 24.525], [0.037, 4.467, 20.34], [0.074, 0.762, 22.512], [1.459, 7.391, 18.57], [0.019, 2.522, 24.462], [2.792, 0.76, 22.704], [9.841, 3.93, 18.413], [5.324, 7.752, 22.51], [8.045, 7.764, 22.714], [7.962, 7.923, 19.935], [4.322, 4.315, 18.796], [9.906, 0.74, 18.664], [5.316, 4.256, 22.502], [2.463, 2.514, 24.514], [6.528, 6.427, 20.096], [0.282, 0.587, 20.449], [1.748, 4.044, 19.296], [5.507, 0.55, 20.391], [0.075, 7.776, 22.519], [7.036, 3.819, 19.155], [8.039, 4.266, 22.702], [3.907, 6.009, 22.985], [7.71, 2.511, 24.514], [9.157, 6.014, 22.998], [1.319, 4.263, 24.092], [5.596, 4.468, 20.319], [5.322, 0.753, 22.507], [1.407, 9.501, 20.392], [5.272, 6.002, 24.464], [0.457, 7.809, 20.272], [9.27, 9.346, 20.947], [4.932, 7.806, 20.348], [2.722, 5.938, 18.966], [5.268, 2.51, 24.461], [4.513, 0.95, 18.718], [9.603, 8.241, 18.784], [1.325, 7.764, 24.102], [1.32, 0.763, 24.096], [6.486, 9.169, 20.444], [3.908, 9.51, 22.99], [7.715, 6.008, 24.523], [9.152, 2.515, 22.988], [9.305, 6.179, 20.724], [0.025, 9.522, 24.483], [3.903, 2.51, 22.984], [7.87, 1.289, 17.172], [1.393, 6.017, 20.66], [7.289, 8.484, 18.065], [1.079, 3.751, 17.178], [2.394, 2.254, 17.273], [6.565, 4.259, 24.09], [3.236, 2.489, 19.12], [9.161, 9.515, 23.002], [2.793, 7.762, 22.707], [8.366, 2.354, 18.837], [4.576, 2.56, 20.829], [2.241, 5.336, 17.028], [10.014, 1.358, 15.077], [5.233, 1.818, 16.19], [6.119, 6.106, 17.19], [2.173, 5.387, 14.249], [9.562, 9.428, 16.04], [7.503, 1.894, 12.659], [2.524, 9.677, 17.772], [1.516, 6.498, 10.108], [10.165, 6.828, 16.559], [4.16, 7.385, 18.602], [0.438, 4.194, 12.186], [0.378, 3.837, 15.421]]}, "structure_after_r2SCAN": {"cell_angstrom": [10.5, 10.5, 30.0], "elements": "O Si O O O O O O Si Si O O O Si O O O Si O O Si O O O Si Si O Si Si Si Si O O O O O O Si Si O Si O Si O O O O O Si Si O O O Si O O O Si O O Si O Si O O Si Si O O O O O Hf O O O Hf O O O O O O O O O Hf O Hf O O O O O O O Hf O O O O O Hf O Hf O O O Hf O Hf Hf Hf O O O Hf O Hf Hf O O O Hf Hf O Hf O Hf O O Hf O O O Hf O Hf Hf Hf O Hf O O Rb Rb Rb Rb O Rb Rb Rb Rb O O O", "tags": "110000110001111101010001101100011000100010010101110001001001010101101000212111222211222212122122111221111212222212121111211221222122111112122111111111111111", "positions_angstrom": [[2.717, 3.262, 11.592], [0.767, 1.129, 9.512], [7.84, 9.416, 5.943], [8.157, 5.403, 7.732], [1.144, 0.239, 6.19], [3.814, 4.537, 5.93], [6.976, 8.836, 10.494], [6.608, 0.929, 10.032], [5.002, 1.686, 6.465], [2.759, 5.348, 6.893], [5.724, 2.92, 5.719], [4.823, 2.347, 13.09], [4.553, 9.744, 10.34], [4.277, 9.157, 11.841], [8.143, 4.569, 12.485], [6.471, 6.909, 12.322], [7.448, 3.324, 9.241], [9.432, 5.019, 11.786], [1.737, 1.59, 8.312], [4.006, 7.512, 11.756], [8.158, 5.497, 6.105], [0.932, 2.723, 5.992], [3.029, 6.828, 6.311], [9.366, 5.0, 10.086], [9.816, 8.222, 12.009], [9.995, 9.21, 8.995], [9.888, 8.478, 10.402], [1.175, 2.84, 11.782], [6.322, 9.556, 6.509], [4.019, 7.942, 6.927], [8.679, 4.283, 8.783], [5.391, 5.825, 10.21], [10.029, 6.618, 12.152], [1.177, 5.092, 6.792], [6.14, 9.698, 8.127], [0.122, 8.522, 5.947], [1.153, 1.406, 12.67], [4.744, 5.787, 8.789], [5.435, 4.437, 6.174], [9.903, 0.354, 9.045], [5.111, 6.257, 11.748], [5.652, 0.36, 5.849], [0.051, 3.935, 6.57], [4.506, 4.929, 12.39], [9.838, 3.474, 7.964], [5.06, 3.079, 10.433], [8.956, 8.503, 7.983], [1.535, 0.06, 10.484], [1.529, 10.41, 12.098], [6.128, 2.373, 9.438], [4.578, 7.365, 8.364], [5.369, 8.294, 6.095], [9.338, 4.465, 5.616], [6.916, 8.456, 12.09], [8.583, 6.984, 5.705], [2.973, 9.179, 6.836], [0.442, 2.421, 10.389], [1.333, 9.26, 6.794], [5.412, 1.902, 8.011], [3.001, 9.866, 12.525], [9.041, 8.372, 6.361], [5.669, 9.336, 12.687], [1.845, 1.586, 6.692], [8.405, 8.69, 12.641], [5.596, 4.886, 7.736], [4.36, 3.28, 11.952], [6.062, 9.939, 9.719], [3.397, 1.702, 6.282], [0.491, 9.226, 12.581], [3.217, 5.222, 8.476], [0.969, 8.95, 8.35], [6.674, 5.241, 5.475], [5.865, 7.815, 24.01], [6.628, 1.172, 19.854], [-0.679, 6.077, 24.384], [3.363, 6.012, 20.773], [7.973, 10.021, 17.469], [1.169, 1.664, 20.11], [1.763, 9.573, 24.431], [4.568, 9.564, 24.38], [2.082, 4.317, 22.607], [-0.638, 4.328, 22.42], [3.364, 9.604, 20.783], [8.866, 2.661, 20.666], [1.764, 6.067, 24.425], [7.338, 0.818, 22.619], [5.864, 0.816, 24.007], [7.01, 9.569, 24.436], [-0.686, 4.546, 20.276], [-0.632, 0.82, 22.423], [0.749, 7.423, 18.458], [-0.686, 2.58, 24.374], [2.087, 0.818, 22.616], [9.099, 4.033, 18.324], [4.618, 7.81, 22.422], [7.34, 7.822, 22.626], [7.252, 8.02, 19.811], [3.607, 4.38, 18.694], [9.252, 0.83, 18.509], [4.611, 4.314, 22.414], [1.758, 2.572, 24.426], [5.83, 6.492, 19.97], [-0.45, 0.633, 20.359], [1.022, 4.059, 19.222], [4.832, 0.598, 20.324], [-0.63, 7.834, 22.431], [6.305, 3.868, 19.069], [7.334, 4.324, 22.614], [3.202, 6.067, 22.897], [7.005, 2.569, 24.425], [8.452, 6.072, 22.91], [0.614, 4.321, 24.003], [4.874, 4.534, 20.244], [4.617, 0.811, 22.419], [0.674, 9.542, 20.3], [4.567, 6.06, 24.376], [-0.273, 7.859, 20.179], [8.568, 9.394, 20.832], [4.23, 7.848, 20.29], [1.999, 5.965, 18.894], [4.563, 2.568, 24.372], [3.845, 1.029, 18.649], [8.895, 8.337, 18.636], [0.62, 7.822, 24.014], [0.614, 0.821, 24.008], [5.777, 9.217, 20.362], [3.203, 9.568, 22.902], [7.01, 6.066, 24.434], [8.447, 2.573, 22.9], [8.605, 6.249, 20.613], [-0.68, 9.58, 24.394], [3.198, 2.568, 22.896], [7.163, 1.433, 17.066], [0.695, 6.074, 20.563], [6.559, 8.633, 17.939], [0.308, 3.715, 17.15], [1.728, 2.294, 17.193], [5.86, 4.317, 24.002], [2.554, 2.541, 19.076], [8.456, 9.573, 22.914], [2.088, 7.82, 22.618], [7.654, 2.431, 18.784], [3.874, 2.63, 20.738], [1.424, 5.32, 16.932], [10.76, 0.764, 15.425], [4.582, 1.79, 16.228], [5.506, 6.188, 17.17], [1.978, 4.955, 14.437], [8.789, 9.579, 15.837], [7.76, 2.528, 14.305], [1.989, 9.686, 17.967], [1.627, 6.36, 10.362], [9.494, 6.95, 16.43], [3.46, 7.396, 18.521], [0.353, 4.179, 12.166], [-0.314, 3.502, 15.348]]}, "run_times": ["melt and quench of 2 cells with the learned potential PET-MAD, 64 runs (156 atoms): 2,021 to 5,232 s each on 4 vCPUs (AMD EPYC, Intel Xeon).", "r²SCAN relaxation, 121 runs (156 atoms): 140 to 1,164 s each on 16 vCPUs (AMD EPYC, Intel Xeon).", "HSE06 single point, 4 runs (156 atoms): 389 to 1,005 s each on 16 vCPUs (AMD EPYC, Intel Xeon)."]}